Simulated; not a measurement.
{"formula": "BiHfTaO6", "space_group": "P-31c", "property": "elastic stiffness", "method": {"name": "r²SCAN, from the stresses under strains of about 1% with the atoms relaxed, at 0 K", "program": "dft", "known_error": "In our tests of r²SCAN on semiconductors and insulators without moments, the bulk modulus was typically 6% from the measured one (167 crystals), and the shear modulus 4%, mostly too high (57)."}, "notes": ["The constants are the independent ones, in Voigt's notation, with x along a and y in the plane of a and b.", "The first three moduli are a polycrystal's, as Hill's means of Reuss's and Voigt's bounds, and they give the sound speeds and the Debye temperature. The hydrostatic bulk modulus is a single crystal's, in the limit of zero pressure. The minimum conductivity is Cahill's estimate of what vibrations alone would carry in the same solid fully disordered, at high temperature, and isn't the crystal's.", "An elastically stable crystal can still have unstable vibrations.", "The values leave out spin–orbit coupling.", "The remaining notes are on the crystal's structure and ground state.", "With spin–orbit coupling a gap in r²SCAN is usually too narrow, so it needn't be nearer the real one than the gap without."], "structure": {"cell": {"a": 5.396, "c": 9.802}, "sites": [["Bi", "2b", 0, 0, 0], ["Hf", "2c", "1/3", "2/3", 0.25], ["Ta", "2d", "2/3", "1/3", 0.25], ["O", "12i", 0.0123, 0.3704, 0.6392]], "relaxed_in": "r²SCAN", "starting_structure": "a calculated one from the Alexandria database"}, "values": {"bulk_modulus_GPa": 149, "shear_modulus_GPa": 69.7, "young_modulus_GPa": 181, "poisson_ratio": 0.3, "elastically_stable": true, "elastic_constants_GPa": {"C11": 301, "C12": 141, "C13": 99.3, "C33": 157, "C44": 72.5, "C15": 18.7}, "density_g_per_cm3": 8.93, "hydrostatic_bulk_modulus_GPa": 138, "bulk_modulus_bounds_GPa": [138, 160], "shear_modulus_bounds_GPa": [66.4, 72.9], "universal_anisotropy_index": 0.65, "bulk_over_shear_modulus": 2.14, "young_moduli_along_x_y_z_GPa": [204, 204, 112], "linear_compressibilities_along_x_y_z_per_TPa": [1.16, 1.16, 4.91], "longitudinal_sound_speed_km_per_s": 5.21, "transverse_sound_speed_km_per_s": 2.79, "mean_sound_speed_km_per_s": 3.12, "debye_temperature_K": 388, "minimum_lattice_thermal_conductivity_W_per_m_K": 1.0}, "ground_state": {"method": "r²SCAN", "program": "dft", "energy_above_hull_meV_per_atom": 70, "magnetic_order": "none"}, "notes_on_the_results": {"notes": ["The remaining notes are on the crystal's structure and ground state.", "Without spin–orbit coupling, a wide gap in r²SCAN of an oxide of Bi is typically within about 10% of the measured edge of absorption."]}, "run_times": {"this_property": ["r²SCAN relaxation in a fixed cell for the elastic constants, 5 runs (18 atoms, 75 k-points): from 6 s (1 step) to 17 s (6 steps) on 16 vCPUs, summing to 66 s."]}}